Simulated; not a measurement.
{"formula": "SrAgScSe3", "space_group": "P2_1/m", "property": "band gap under pressure", "method": {"name": "r²SCAN, from cells of slightly less and more volume with the shape and atoms relaxed, at 0 K", "program": "dft", "known_error": "In our tests of r²SCAN on nine mostly stiff crystals without moments, the gap's dE/d ln V was on average 1.0 eV from the measured one and its dE/dP 7 meV per GPa, though a soft crystal's error per GPa can be many times that."}, "notes": ["The remaining notes are on the crystal's structure and ground state.", "r²SCAN puts Cu's and Ag's filled d levels too high, so such a compound's gap is typically 0.6 to 1.1 eV too narrow, and can close."], "caution": "Some of these results are doubtful; see the notes after them.", "values": {"gap_slope_with_pressure_meV_per_GPa": -28.9, "gap_slope_with_log_volume_eV": 1.4, "least_direct_gap_slope_with_log_volume_eV": 0.89, "hydrostatic_bulk_modulus_GPa": 48.5}, "structure": {"cell": {"a": 8.125, "b": 4.069, "c": 9.232, "beta": 105.75}, "sites": [["Ag", "2e", 0.0919, 0.25, 0.089], ["Sr", "2e", 0.212, 0.25, 0.7521], ["Sc", "2e", 0.6774, 0.25, 0.6604], ["Se", "2e", 0.1021, 0.25, 0.3728], ["Se", "2e", 0.5551, 0.25, 0.3545], ["Se", "2e", 0.7231, 0.25, 0.9675]], "relaxed_in": "r²SCAN", "starting_structure": "a calculated one from the Alexandria database"}, "ground_state": {"method": "r²SCAN", "program": "dft", "energy_above_hull_meV_per_atom": 18, "band_gap_eV": 0.91, "magnetic_order": "none"}, "notes_on_the_results": {"notes": ["With 2% less and more volume (steps of 0.02 in ln V), and the shape and atoms relaxed, the pressure changes by +1.01 and −0.93 GPa, which is a bulk modulus of 48.5 GPa. Each 1% of volume changes a by 0.60%, b by 0.24% and c by 0.14%, and the angles too.", "The r²SCAN gap changes by −29 meV when squeezed and by +27 meV when stretched, so dE/d ln V is 1.40 eV and dE/dP is −28.9 meV per GPa.", "The least direct gap changes by −18 meV when squeezed and by +17 meV when stretched, so its dE/d ln V is 0.89 eV and its dE/dP is −18.3 meV per GPa.", "A slope of under 1 eV in the volume is within the method's error, so even its sign is unsure."]}, "run_times": {"this_property": ["r²SCAN relaxation in a fixed cell, 7 runs (12 atoms, 144 k-points): from 13 s (2 steps) to 28 s (4 steps) on 16 vCPUs (AMD EPYC), summing to 2.7 min.", "r²SCAN single point with band energies, 3 runs (12 atoms, 80 k-points): from 13 s (bands at 47 k-points) to 14 s (bands at 63 k-points) on 16 vCPUs (AMD EPYC), summing to 40 s.", "Together these used 54 vCPU-minutes."]}}